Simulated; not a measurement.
{"material": "amorphous SiO₂/largely crystalline HfO₂ with an oxide layer of 75% Ge and 25% Y", "family": "dipole layers between amorphous silica and largely crystalline hafnia", "design": {"dopant": "Ge", "codopant": "Y", "share": 25}, "added_cations_1e14_per_cm2": {"Ge": 5.44, "Y": 1.81}, "method": "Learned potentials made this structure. NEP89 quenched the two films, and PET-MAD relaxed them, and then, with every mass set to 25 u, melted the middle of the stack at 5000 K, held it at 3200 K for 4.5 ps, cooled it to 1400 K in 9 ps and then to 100 K, and relaxed it. r²SCAN at 500 eV (PAW, Γ point, dipole correction) then relaxed it for up to 12 steps, towards 0.12 eV/Å. Atoms tagged 0 stayed where the potentials put them, and those tagged 2 moved as one body. The undoped stacks' and crystalline oxides' values were calculated beforehand in the DFT code, with the same PAW files. A threshold shift is the vacuum step of a blank, which is the same stack with a layer of HfO₂, less this stack's.", "check_against_measurements": "This method missed its check: for six elements, differences between mean shifts were 0.32 V off, where 0.25 was allowed and predicting no change gives 0.44. That supports a large change's direction, and not its size. The other quantities are unchecked. No measured shift was compared for Ge. Measured with Y alone, in other stacks: −0.14 V for 0.1 nm of its oxide, and −0.22 V for 0.7 nm (Zheng et al., IEEE Transactions on Electron Devices, 2022).", "limits": "There is no silicon channel, gate metal or fixed charge, and the layer was put at the interface by hand. The potentials have no explicit long-range electrostatics. PET-MAD's energies favour large dipoles more than r²SCAN's do, so it probably exaggerates differences between layers. The slab's free faces can set its gap. The melt's height is fixed by an assumed volume for each oxide, which the added thickness mostly repeats.", "note": "This is one small glass. Its step scatters from glass to glass by 0.6 to 1.2 V, depending on the layer, so only the mean of many is a prediction. A state's shares are as the DFT code divides it among the atoms, and another division would give other shares.", "zero_of_the_shifts": "The blank only adds HfO₂ to HfO₂, which should shift nothing, yet its vacuum step lies 0.26 ± 0.05 V from that of the stack with no layer, for an unknown cause. So the zero of these shifts is unsure by about that much, and those from the blank were mostly more negative than the measured ones. This layer's mean shift is negative from the blank and positive from the stack with no layer, so the calculation doesn't show which way it moves a threshold.", "threshold_shift_of_all_cells_V": {"mean": -0.084, "standard_error": 0.071, "cells": 126, "mean_from_the_stack_with_no_layer": 0.177}, "r2SCAN": {"vacuum_step_hafnia_less_silica_eV": -1.141, "slab_gap_eV": 4.098, "highest_filled_state_shares": {"O": 0.95, "Si": 0.0, "Hf": 0.03, "Ge": 0.01, "Y": 0.01}, "lowest_empty_state_shares": {"O": 0.61, "Si": 0.04, "Hf": 0.07, "Ge": 0.26, "Y": 0.03}, "threshold_shift_V": -0.281, "largest_force_left_eV_per_angstrom": 0.076, "dopants": {"Ge": {"effective_coordination_number": 3.99, "oxygen_bond_angstrom": 1.765, "share_of_its_oxygens_on_Si": 0.38, "share_of_its_oxygens_on_Hf": 0.33}, "Y": {"effective_coordination_number": 4.57, "oxygen_bond_angstrom": 2.228, "share_of_its_oxygens_on_Si": 0.36, "share_of_its_oxygens_on_Hf": 0.36}}, "Si_O_Si_bridges": 42, "oxygens_on_one_Si": 12, "O_O_bonds": 0}, "structure_from_the_learned_potentials": {"cell_angstrom": [10.5, 10.5, 29.0], "elements": "O O Si O O O O O O Si Si O Si Si Si O O O Si O O O Si O O O Si Si O O Si O O O Si O Si O O Si O O O O O Si O Si O Si Si O O Si Si Si O O O O O Si O O O O Si Si O O O O Hf Hf O Hf O O Hf O Hf O O Hf Hf O Hf O Hf O O O O O O Hf O O O O O Hf O Hf O O Hf Hf O O Hf O O O O O O O O O Hf O O O O Hf O O Hf Hf Hf O O Hf O Hf Hf O O O O O Hf O O O O O O O O O O O Ge O Ge Ge Ge O Ge Ge O Y Y O O", "tags": "10000100011111010100010000011110100100011101110110011100100100010010101011121212111122212122221111112211112121212221212212112212111122222222112211111111111111111111111", "positions_angstrom": [[5.374, 3.845, 10.068], [2.27, 1.735, 8.321], [4.449, 5.534, 6.123], [8.019, 7.15, 5.131], [8.524, 3.012, 6.355], [0.768, 4.751, 10.38], [5.318, 6.712, 5.382], [0.569, 9.319, 8.571], [6.514, 10.289, 7.621], [1.924, 1.913, 9.936], [2.466, 8.162, 11.697], [5.658, 8.952, 9.556], [8.729, 3.087, 16.246], [1.748, 0.171, 12.511], [6.81, 8.898, 8.438], [9.699, 1.998, 15.471], [5.598, 1.404, 5.758], [8.318, 9.024, 9.133], [6.651, 0.181, 6.023], [6.735, 7.722, 7.328], [9.37, 0.597, 7.774], [7.379, 1.419, 11.469], [8.494, 4.187, 7.468], [1.124, 5.967, 8.246], [9.398, 8.479, 6.822], [2.342, 7.92, 7.1], [1.857, 1.486, 6.733], [10.118, 3.674, 10.036], [4.73, 0.946, 10.1], [8.519, 4.464, 15.435], [8.061, 4.969, 12.021], [7.057, 4.287, 8.168], [2.131, 6.996, 10.637], [2.818, 5.676, 6.029], [5.484, 4.293, 8.513], [9.136, 9.786, 12.499], [4.62, 2.615, 6.256], [8.17, 0.663, 5.586], [8.886, 5.684, 7.052], [4.306, 9.874, 9.879], [1.207, 9.174, 12.041], [2.004, 0.989, 16.001], [1.88, 10.378, 6.501], [2.996, 10.264, 13.528], [0.373, 2.259, 10.202], [0.899, 6.263, 9.841], [4.791, 5.529, 7.718], [3.317, 8.842, 14.255], [3.722, 9.029, 11.13], [1.972, 9.331, 7.734], [1.638, 6.504, 6.78], [8.932, 3.981, 11.071], [0.909, 1.288, 13.354], [4.566, 2.516, 10.648], [9.27, 1.555, 6.451], [6.573, 7.714, 5.709], [10.077, 7.094, 10.121], [0.367, 1.914, 6.174], [4.869, 4.063, 5.523], [7.162, 3.888, 12.851], [4.868, 2.918, 7.857], [9.285, 6.987, 6.169], [3.149, 9.836, 8.726], [5.047, 2.473, 12.201], [9.59, 3.572, 8.496], [6.321, 9.27, 5.236], [6.618, 2.38, 12.604], [9.541, 9.507, 8.078], [3.033, 2.985, 10.426], [3.066, 2.214, 5.936], [2.905, 7.668, 13.2], [0.346, 6.641, 5.778], [4.708, 4.52, 19.747], [6.657, 1.492, 18.238], [9.044, 5.871, 13.115], [3.166, 0.623, 22.332], [10.264, 5.635, 20.083], [8.416, 9.715, 21.853], [4.932, 9.504, 19.613], [6.664, 7.31, 23.867], [10.108, 1.725, 18.762], [3.41, 3.537, 17.346], [5.408, 8.338, 17.96], [8.811, 9.202, 16.422], [10.165, 5.871, 22.343], [3.162, 4.497, 23.817], [8.419, 3.206, 23.44], [8.378, 5.702, 18.273], [4.917, 8.458, 23.438], [6.7, 0.232, 20.037], [1.417, 6.987, 22.051], [4.914, 1.742, 22.047], [4.916, 6.989, 22.049], [3.163, 9.747, 23.8], [10.464, 9.802, 15.633], [8.427, 9.446, 19.784], [3.182, 3.12, 20.141], [9.491, 3.382, 17.656], [1.198, 5.296, 17.899], [3.19, 8.375, 19.482], [10.164, 7.309, 23.866], [3.166, 5.87, 22.343], [6.672, 5.35, 20.19], [1.46, 4.213, 19.756], [8.589, 0.17, 17.979], [10.08, 0.297, 20.24], [6.665, 5.873, 22.34], [3.358, 1.884, 18.571], [10.169, 2.057, 23.86], [5.023, 5.807, 18.23], [8.416, 8.461, 23.438], [4.816, 8.547, 14.753], [8.421, 4.465, 21.86], [1.42, 1.741, 22.041], [1.411, 9.713, 21.853], [5.322, 2.805, 18.892], [6.668, 9.753, 23.81], [6.728, 8.198, 20.146], [4.921, 9.714, 21.854], [10.17, 4.499, 23.818], [1.468, 9.338, 19.748], [3.166, 2.053, 23.867], [7.323, 2.363, 16.588], [2.932, 5.941, 15.905], [4.911, 4.463, 21.861], [4.915, 3.206, 23.442], [1.397, 2.551, 18.496], [6.666, 4.5, 23.811], [10.18, 6.781, 18.326], [6.682, 6.875, 18.658], [8.572, 4.277, 19.731], [1.192, 0.116, 18.196], [8.414, 6.99, 22.049], [10.168, 0.622, 22.334], [6.666, 2.06, 23.863], [1.416, 8.457, 23.438], [6.666, 0.624, 22.335], [3.168, 7.307, 23.869], [10.165, 9.751, 23.808], [8.417, 1.741, 22.047], [10.239, 3.118, 20.229], [1.142, 8.192, 17.715], [1.418, 3.206, 23.439], [1.416, 4.462, 21.858], [6.658, 9.065, 12.602], [7.366, 6.178, 11.26], [1.388, 3.623, 15.222], [10.206, 8.235, 19.845], [3.143, 0.352, 20.149], [2.66, 8.836, 15.774], [7.363, 9.464, 15.218], [4.823, 0.434, 18.11], [6.928, 6.754, 14.619], [3.038, 5.622, 20.193], [2.24, 4.506, 16.493], [7.968, 2.433, 19.404], [7.683, 0.136, 12.697], [8.561, 6.069, 14.823], [6.426, 8.382, 14.214], [9.386, 7.16, 15.938], [1.416, 9.841, 16.569], [0.905, 1.942, 15.001], [2.157, 0.738, 11.044], [8.655, 7.908, 11.381], [3.456, 7.291, 17.459], [6.939, 1.317, 13.838], [8.391, 8.14, 18.109]]}, "structure_after_r2SCAN": {"cell_angstrom": [10.5, 10.5, 29.0], "elements": "O O Si O O O O O O Si Si O Si Si Si O O O Si O O O Si O O O Si Si O O Si O O O Si O Si O O Si O O O O O Si O Si O Si Si O O Si Si Si O O O O O Si O O O O Si Si O O O O Hf Hf O Hf O O Hf O Hf O O Hf Hf O Hf O Hf O O O O O O Hf O O O O O Hf O Hf O O Hf Hf O O Hf O O O O O O O O O Hf O O O O Hf O O Hf Hf Hf O O Hf O Hf Hf O O O O O Hf O O O O O O O O O O O Ge O Ge Ge Ge O Ge Ge O Y Y O O", "tags": "10000100011111010100010000011110100100011101110110011100100100010010101011121212111122212122221111112211112121212221212212112212111122222222112211111111111111111111111", "positions_angstrom": [[5.331, 3.831, 10.062], [2.27, 1.735, 8.321], [4.449, 5.534, 6.123], [8.019, 7.15, 5.131], [8.524, 3.012, 6.355], [0.767, 4.689, 10.375], [5.318, 6.712, 5.382], [0.569, 9.319, 8.571], [6.514, 10.289, 7.621], [1.894, 1.863, 9.928], [2.476, 8.073, 11.62], [5.656, 8.941, 9.547], [8.444, 2.803, 16.098], [1.634, 0.039, 12.416], [6.81, 8.898, 8.438], [9.445, 1.755, 15.302], [5.598, 1.404, 5.758], [8.32, 9.01, 9.122], [6.651, 0.181, 6.023], [6.735, 7.722, 7.328], [9.37, 0.597, 7.774], [7.29, 1.352, 11.372], [8.494, 4.187, 7.468], [1.124, 5.967, 8.246], [9.398, 8.479, 6.822], [2.342, 7.92, 7.1], [1.857, 1.486, 6.733], [10.112, 3.619, 10.028], [4.704, 0.931, 10.074], [8.152, 4.194, 15.319], [8.009, 4.882, 11.94], [7.057, 4.287, 8.168], [2.194, 6.904, 10.56], [2.818, 5.676, 6.029], [5.484, 4.293, 8.513], [9.103, 9.756, 12.363], [4.62, 2.615, 6.256], [8.17, 0.663, 5.586], [8.886, 5.684, 7.052], [4.303, 9.857, 9.873], [1.164, 9.034, 11.907], [1.778, 0.78, 15.841], [1.88, 10.378, 6.501], [2.839, 10.152, 13.487], [0.342, 2.194, 10.179], [0.916, 6.197, 9.836], [4.791, 5.529, 7.718], [3.246, 8.736, 14.179], [3.724, 8.986, 11.111], [1.972, 9.331, 7.734], [1.638, 6.504, 6.78], [8.908, 3.888, 11.037], [0.72, 1.126, 13.201], [4.52, 2.495, 10.63], [9.27, 1.555, 6.451], [6.573, 7.714, 5.709], [10.109, 7.04, 10.121], [0.367, 1.914, 6.174], [4.869, 4.063, 5.523], [7.07, 3.816, 12.735], [4.868, 2.918, 7.857], [9.285, 6.987, 6.169], [3.149, 9.836, 8.726], [4.97, 2.406, 12.184], [9.59, 3.572, 8.496], [6.321, 9.27, 5.236], [6.55, 2.299, 12.531], [9.541, 9.507, 8.078], [2.982, 2.941, 10.443], [3.066, 2.214, 5.936], [2.881, 7.559, 13.118], [0.346, 6.641, 5.778], [4.432, 4.101, 19.539], [6.355, 1.121, 18.054], [8.969, 5.695, 13.089], [2.912, 0.207, 22.139], [9.99, 5.245, 19.877], [8.162, 9.298, 21.66], [4.65, 9.14, 19.436], [6.41, 6.894, 23.674], [9.783, 1.413, 18.623], [3.132, 3.201, 17.208], [5.11, 7.966, 17.798], [8.725, 8.894, 16.294], [9.911, 5.454, 22.15], [2.908, 4.08, 23.624], [8.165, 2.79, 23.247], [8.107, 5.381, 18.092], [4.663, 8.041, 23.244], [6.448, -0.154, 19.815], [1.163, 6.57, 21.858], [4.66, 1.325, 21.854], [4.662, 6.573, 21.856], [2.91, 9.331, 23.607], [10.339, 9.548, 15.453], [8.175, 9.056, 19.594], [2.876, 2.707, 19.913], [9.202, 3.112, 17.507], [0.99, 5.017, 17.715], [2.91, 7.978, 19.351], [9.91, 6.893, 23.673], [2.912, 5.454, 22.15], [6.407, 4.948, 19.992], [1.188, 3.845, 19.562], [8.432, -0.177, 17.811], [9.887, -0.099, 20.019], [6.411, 5.457, 22.147], [2.987, 1.457, 18.342], [9.916, 1.64, 23.667], [4.751, 5.432, 18.063], [8.162, 8.044, 23.245], [4.775, 8.573, 14.618], [8.167, 4.049, 21.667], [1.166, 1.324, 21.848], [1.157, 9.296, 21.66], [5.039, 2.401, 18.694], [6.414, 9.336, 23.616], [6.472, 7.81, 19.979], [4.667, 9.297, 21.661], [9.916, 4.082, 23.625], [1.211, 8.962, 19.57], [2.912, 1.637, 23.674], [7.068, 2.032, 16.446], [2.735, 5.632, 15.719], [4.657, 4.046, 21.668], [4.661, 2.79, 23.249], [1.051, 2.234, 18.263], [6.412, 4.083, 23.618], [9.913, 6.424, 18.126], [6.402, 6.515, 18.482], [8.29, 3.926, 19.533], [1.319, -0.188, 18.04], [8.16, 6.573, 21.856], [9.914, 0.205, 22.14], [6.412, 1.643, 23.67], [1.162, 8.04, 23.245], [6.412, 0.208, 22.142], [2.914, 6.89, 23.676], [9.911, 9.334, 23.615], [8.163, 1.324, 21.854], [9.953, 2.751, 20.082], [0.805, 7.949, 17.527], [1.164, 2.789, 23.246], [1.162, 4.045, 21.665], [6.645, 8.965, 12.478], [7.371, 6.117, 11.172], [1.108, 3.401, 15.054], [9.932, 7.847, 19.664], [2.926, -0.041, 20.007], [2.571, 8.602, 15.681], [7.344, 9.292, 15.064], [4.529, 0.045, 17.914], [6.786, 6.612, 14.492], [2.774, 5.217, 19.997], [2.029, 4.208, 16.317], [7.707, 2.063, 19.202], [7.634, 0.067, 12.591], [8.363, 5.799, 14.746], [6.354, 8.258, 14.068], [9.263, 6.822, 15.857], [1.286, 9.593, 16.399], [0.656, 1.718, 14.862], [2.117, 0.647, 10.988], [8.655, 7.855, 11.318], [3.178, 6.902, 17.353], [6.896, 1.229, 13.748], [8.091, 7.811, 17.914]]}, "run_times": ["melt and quench of 2 cells with the learned potential PET-MAD, 64 runs (167 atoms): 2,322 to 6,673 s each on 4 vCPUs (AMD EPYC, Intel Xeon).", "r²SCAN relaxation, 127 runs (167 atoms): 107 to 737 s each on 16 vCPUs (AMD EPYC, Intel Xeon).", "HSE06 single point, 4 runs (167 atoms): 471 to 529 s each on 16 vCPUs (AMD EPYC)."]}